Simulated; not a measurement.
{"material": "Cu₃Au(111) on TaN-ended Ta₂N(−12−11) (ε-Fe₂N structure)", "family": "metal films on conducting carbides and nitrides", "design": {"metal": "Cu3Au(111)", "substrate": "Ta2N(-12-11):TaN"}, "interface": "Cu₃Au(111) on TaN-ended Ta₂N(−12−11) (ε-Fe₂N structure)", "metal_structure": "L1₂", "model": "A clean film on a clean face, at 0 K. It is strained to a common cell with at least six of its atoms to a layer, and never to a smaller one or a multiple of that, even where the two lattices match, so it usually meets the face at many different sites. The work of adhesion is the work to part them, or twice the metal's surface energy if that is less. The contact angle follows from it by the Young–Dupré equation.", "method": "r²SCAN+rVV10 with PAW at 450 eV, in the DFT code. The learned potential PET-MAD searched for the face's reconstruction and the film's placing, and DFT relaxed the lowest that it found, with the ceramic's lower half held and the film's outer layers rigid. There is no dipole correction. Each material's crystal and surface energy, and an insulator's band edges, were calculated once beforehand, and aren't among this design's timed runs.", "check_against_measurements": {"summary": "The work of adhesion was compared with published wetting, mostly read at second hand (Samsonov 1980, Xiao 1996, Nicholas 1998, Frage 2002, and others). Nearly all is of liquid drops, whose works were divided by 0.78, the median ratio of the liquids' measured tensions to the calculated surface energies. Only six pairs on these crystals were scored, too few for a verdict. Changes between Ag, Cu, Co and Ni on TiN were 0.89 J/m² off, against 1.68 for predicting none. The one change of substrate was 2.7 J/m² off, against a single doubtful angle for Co on ZrN, so the least change is supported only for a change of metal. On TiN and TiC, Ag, Cu, Co and Sn came out 0.5 to 1.2 J/m² too high. Pairs that reacted in the laboratory or were disputed were left out, though some are allowed here, such as Co on TiC. The angle was not scored, and the height is unchecked. Those six are all on the rock salt structure. Two that were found later, Cu on Mo₂C and Ag on Ti₂SnC, were missed by 0.1 and 0.2 J/m². The second was calculated to wet fully, so its value is just twice silver's surface energy. The other structures are unchecked, as are films of Sb, Bi and compounds.", "properties": {"work of adhesion": {"bar": "missed, with an error in a change of 1.30 J/m² where at most 0.45 was allowed, on 4 independent changes where 8 were needed", "least_change_taken_as_resolved": "1.5 J/m²"}}}, "known_limit": "The work to part is the strained film's, while the metal's surface energy is the unstrained one. The contact angle, the cap on the work of adhesion and any interface energy therefore mix the two, and may be biased where the strain changes the film's area by over 5%, as it does in this cell. The size of that bias wasn't calculated.", "warnings": ["This face's ending names its highest atoms, or an ionic crystal's highest cation, which needn't make up its whole outer plane.", "The film is perfectly ordered, and none of its elements is let gather at a face. Its contact angle is only formal."], "work_of_adhesion_J_per_m2": 3.14, "work_to_part_J_per_m2": 3.14, "work_to_part_before_sides_relax_J_per_m2": 3.61, "work_to_part_by_PET_MAD_J_per_m2": 2.81, "given_back_as_sides_relax_J_per_m2": {"film": 0.22, "ceramic": 0.25}, "contact_angle_degrees": 22, "metal_surface_energy_J_per_m2": 1.63, "ceramic_surface_energy_mean_of_both_faces_J_per_m2": 2.78, "first_layer_above_highest_ceramic_atom_angstrom": 2.14, "first_layer_to_nearest_ceramic_atom": {"Au–Ta": {"least_angstrom": 2.65, "mean_angstrom": 2.7, "film_atoms": 4, "film_atoms_near_the_least": 4, "near_means_within_angstrom": 0.35}, "Au–N": {"least_angstrom": 3.0, "mean_angstrom": 3.51, "film_atoms": 4, "film_atoms_near_the_least": 1, "near_means_within_angstrom": 0.35}, "Cu–Ta": {"least_angstrom": 2.53, "mean_angstrom": 2.68, "film_atoms": 12, "film_atoms_near_the_least": 11, "near_means_within_angstrom": 0.35}, "Cu–N": {"least_angstrom": 2.21, "mean_angstrom": 3.16, "film_atoms": 12, "film_atoms_near_the_least": 2, "near_means_within_angstrom": 0.35}}, "in_the_top_angstrom_of_a_cell_of_the_bare_face": "2 N and 6 Ta", "area_angstrom2": 102.1, "film_principal_strains": [0.0626, 0.0045], "angle_as_laid_between_film_shortest_in_plane_bond_and_face_shortest_repeat_degrees": 19.3, "k_mesh": [3, 2, 1], "crystals": ["Ta₂N is indexed in P-31m, with a = 5.279 Å, c = 4.921 Å, as DFT relaxed it. It started from the Materials Project's entry mp-1079438, which PET-MAD relaxed first.", "Cu₃Au is indexed in Pm-3m, with a = 3.716 Å, as DFT relaxed it. It started from the Crystallography Open Database's entry 9013496, which PET-MAD relaxed first."], "structure_relaxed_by_PET_MAD": {"cell_angstrom": [[5.792, 7.075, 0.0], [-8.641, 7.075, 0.0], [0.0, 0.0, 27.73]], "elements": ["Ta", "Ta", "Ta", "Ta", "Ta", "Ta", "N", "N", "N", "N", "Ta", "Ta", "Ta", "Ta", "Ta", "Ta", "N", "N", "Ta", "Ta", "Ta", "Ta", "Ta", "Ta", "N", "N", "N", "N", "Ta", "Ta", "Ta", "Ta", "Ta", "Ta", "N", "N", "Ta", "Ta", "Ta", "Ta", "Ta", "Ta", "N", "N", "N", "N", "Ta", "Ta", "Ta", "Ta", "Ta", "Ta", "N", "N", "Ta", "Ta", "Ta", "Ta", "Ta", "Ta", "N", "N", "N", "N", "Ta", "Ta", "Ta", "Ta", "Ta", "Ta", "N", "N", "Cu", "Cu", "Cu", "Cu", "Cu", "Cu", "Cu", "Cu", "Cu", "Cu", "Cu", "Cu", "Au", "Au", "Au", "Au", "Cu", "Cu", "Cu", "Cu", "Cu", "Cu", "Cu", "Cu", "Cu", "Cu", "Cu", "Cu", "Au", "Au", "Au", "Au", "Cu", "Cu", "Cu", "Cu", "Cu", "Cu", "Cu", "Cu", "Cu", "Cu", "Cu", "Cu", "Au", "Au", "Au", "Au", "Cu", "Cu", "Cu", "Cu", "Cu", "Cu", "Cu", "Cu", "Cu", "Cu", "Cu", "Cu", "Au", "Au", "Au", "Au"], "positions_angstrom": [[-6.69, 5.504, 13.673], [0.531, 5.462, 13.615], [-1.429, 3.193, 13.614], [-2.781, 10.274, 13.571], [2.375, 7.848, 13.639], [-4.856, 7.881, 13.589], [-1.585, 5.274, 13.439], [-3.003, 12.352, 13.477], [0.336, 7.585, 13.4], [-6.901, 7.602, 13.412], [0.06, 9.745, 13.396], [1.459, 2.68, 13.368], [-3.728, 5.145, 13.334], [3.477, 5.093, 13.353], [-0.351, 0.285, 13.161], [-1.769, 7.372, 13.227], [-1.885, 1.536, 12.352], [-3.286, 8.612, 12.345], [-3.387, 2.775, 11.371], [-4.81, 9.852, 11.361], [-1.476, 5.135, 11.268], [-2.903, 12.213, 11.276], [0.476, 7.51, 11.269], [-6.747, 7.513, 11.264], [0.271, 9.648, 11.212], [1.688, 2.57, 11.193], [-3.612, 4.916, 11.184], [3.606, 4.915, 11.186], [-3.785, 7.063, 10.955], [3.414, 7.058, 10.96], [-1.859, 9.385, 10.952], [-0.452, 2.326, 10.954], [-5.737, 4.691, 11.008], [1.485, 4.688, 10.981], [-7.202, 5.898, 9.959], [0.011, 5.902, 9.955], [-0.046, 0.038, 8.975], [-1.471, 7.113, 8.975], [0.46, 9.472, 8.974], [1.884, 2.397, 8.974], [-3.403, 4.754, 8.974], [3.814, 4.754, 8.974], [-3.608, 6.893, 8.788], [3.608, 6.893, 8.788], [-1.678, 9.251, 8.788], [-0.253, 2.177, 8.788], [-1.838, 11.378, 8.619], [-0.414, 4.303, 8.619], [-5.725, 6.631, 8.619], [1.492, 6.631, 8.619], [-2.381, 1.95, 8.574], [-3.805, 9.024, 8.574], [1.892, 10.266, 7.622], [-5.324, 10.266, 7.622], [-5.412, 4.431, 6.736], [1.805, 4.431, 6.736], [-3.42, 6.739, 6.606], [3.796, 6.739, 6.606], [-1.487, 9.098, 6.606], [-0.062, 2.023, 6.606], [-1.685, 11.241, 6.297], [-0.261, 4.166, 6.297], [-5.561, 6.509, 6.298], [1.656, 6.509, 6.298], [1.37, 8.58, 6.499], [-5.846, 8.58, 6.499], [-2.348, 4.039, 6.504], [-3.772, 11.113, 6.504], [-7.742, 6.339, 6.347], [-0.525, 6.339, 6.347], [5.266, 7.505, 5.5], [-1.951, 7.505, 5.5], [2.184, 19.403, 15.784], [-7.208, 20.971, 15.854], [-2.42, 22.938, 15.941], [-2.937, 17.696, 15.831], [0.016, 20.705, 15.861], [-0.925, 15.745, 15.911], [-4.374, 24.733, 15.874], [-5.074, 19.18, 15.866], [-0.572, 18.353, 15.61], [-1.042, 13.339, 16.199], [-4.919, 22.284, 15.78], [-5.772, 16.696, 15.701], [-3.581, 15.145, 15.749], [1.499, 16.73, 15.741], [-7.726, 18.44, 15.692], [-2.69, 20.386, 16.147], [-2.025, 14.683, 18.015], [-5.57, 23.497, 17.969], [-6.212, 18.125, 17.926], [-1.074, 19.866, 18.03], [-4.059, 16.412, 17.978], [1.017, 18.18, 17.903], [-8.225, 19.8, 18.051], [-3.364, 21.828, 18.052], [-4.364, 13.745, 17.957], [0.645, 15.43, 17.929], [-8.682, 17.306, 17.998], [-3.669, 18.991, 18.035], [-1.484, 17.272, 17.973], [-2.247, 11.957, 17.998], [-5.758, 20.8, 17.955], [-6.533, 15.433, 17.921], [-5.035, 15.168, 20.084], [0.022, 16.937, 20.084], [-9.355, 18.705, 20.084], [-4.299, 20.474, 20.084], [-2.874, 13.399, 20.084], [-6.459, 22.243, 20.084], [-7.195, 16.937, 20.084], [-2.139, 18.705, 20.084], [-2.506, 16.052, 20.084], [2.55, 17.821, 20.084], [-6.827, 19.59, 20.084], [-1.771, 21.358, 20.084], [0.39, 19.59, 20.084], [-0.346, 14.284, 20.084], [-3.931, 23.127, 20.084], [-4.667, 17.821, 20.084], [1.952, 19.295, 22.23], [-7.425, 21.064, 22.23], [-2.368, 22.832, 22.23], [-3.104, 17.526, 22.23], [-0.208, 21.064, 22.23], [-0.944, 15.758, 22.23], [-4.528, 24.601, 22.23], [-5.264, 19.295, 22.23], [-0.576, 18.41, 22.23], [-1.312, 13.104, 22.23], [-4.896, 21.948, 22.23], [-5.632, 16.642, 22.23], [-3.472, 14.873, 22.23], [1.584, 16.642, 22.23], [-7.792, 18.41, 22.23], [-2.736, 20.179, 22.23]]}, "structure_relaxed_by_DFT": {"cell_angstrom": [[5.792, 7.075, 0.0], [-8.641, 7.075, 0.0], [0.0, 0.0, 27.73]], "elements": ["Ta", "Ta", "Ta", "Ta", "Ta", "Ta", "N", "N", "N", "N", "Ta", "Ta", "Ta", "Ta", "Ta", "Ta", "N", "N", "Ta", "Ta", "Ta", "Ta", "Ta", "Ta", "N", "N", "N", "N", "Ta", "Ta", "Ta", "Ta", "Ta", "Ta", "N", "N", "Ta", "Ta", "Ta", "Ta", "Ta", "Ta", "N", "N", "N", "N", "Ta", "Ta", "Ta", "Ta", "Ta", "Ta", "N", "N", "Ta", "Ta", "Ta", "Ta", "Ta", "Ta", "N", "N", "N", "N", "Ta", "Ta", "Ta", "Ta", "Ta", "Ta", "N", "N", "Cu", "Cu", "Cu", "Cu", "Cu", "Cu", "Cu", "Cu", "Cu", "Cu", "Cu", "Cu", "Au", "Au", "Au", "Au", "Cu", "Cu", "Cu", "Cu", "Cu", "Cu", "Cu", "Cu", "Cu", "Cu", "Cu", "Cu", "Au", "Au", "Au", "Au", "Cu", "Cu", "Cu", "Cu", "Cu", "Cu", "Cu", "Cu", "Cu", "Cu", "Cu", "Cu", "Au", "Au", "Au", "Au", "Cu", "Cu", "Cu", "Cu", "Cu", "Cu", "Cu", "Cu", "Cu", "Cu", "Cu", "Cu", "Au", "Au", "Au", "Au"], "positions_angstrom": [[-6.689, 5.509, 13.624], [0.541, 5.467, 13.558], [-1.421, 3.193, 13.58], [-2.781, 10.283, 13.529], [2.378, 7.866, 13.627], [-4.866, 7.865, 13.55], [-1.605, 5.274, 13.449], [-3.03, 12.359, 13.489], [0.331, 7.608, 13.381], [-6.922, 7.631, 13.402], [0.042, 9.752, 13.332], [1.464, 2.695, 13.314], [-3.736, 5.148, 13.276], [3.456, 5.085, 13.303], [-0.354, 0.279, 13.121], [-1.765, 7.363, 13.225], [-1.897, 1.543, 12.352], [-3.297, 8.616, 12.35], [-3.391, 2.783, 11.336], [-4.814, 9.86, 11.318], [-1.471, 5.152, 11.258], [-2.896, 12.228, 11.258], [0.479, 7.507, 11.255], [-6.748, 7.51, 11.246], [0.278, 9.656, 11.189], [1.693, 2.579, 11.176], [-3.617, 4.911, 11.166], [3.601, 4.913, 11.172], [-3.8, 7.072, 10.943], [3.387, 7.065, 10.95], [-1.867, 9.4, 10.943], [-0.462, 2.353, 10.942], [-5.736, 4.692, 10.964], [1.486, 4.69, 10.934], [-7.197, 5.892, 9.953], [0.015, 5.9, 9.948], [-0.046, 0.038, 8.975], [-1.471, 7.113, 8.975], [0.46, 9.472, 8.974], [1.884, 2.397, 8.974], [-3.403, 4.754, 8.974], [3.814, 4.754, 8.974], [-3.608, 6.893, 8.788], [3.608, 6.893, 8.788], [-1.678, 9.251, 8.788], [-0.253, 2.177, 8.788], [-1.838, 11.378, 8.619], [-0.414, 4.303, 8.619], [-5.725, 6.631, 8.619], [1.492, 6.631, 8.619], [-2.381, 1.95, 8.574], [-3.805, 9.024, 8.574], [1.892, 10.266, 7.622], [-5.324, 10.266, 7.622], [-5.412, 4.431, 6.736], [1.805, 4.431, 6.736], [-3.42, 6.739, 6.606], [3.796, 6.739, 6.606], [-1.487, 9.098, 6.606], [-0.062, 2.023, 6.606], [-1.685, 11.241, 6.297], [-0.261, 4.166, 6.297], [-5.561, 6.509, 6.298], [1.656, 6.509, 6.298], [1.37, 8.58, 6.499], [-5.846, 8.58, 6.499], [-2.348, 4.039, 6.504], [-3.772, 11.113, 6.504], [-7.742, 6.339, 6.347], [-0.525, 6.339, 6.347], [5.266, 7.505, 5.5], [-1.951, 7.505, 5.5], [2.246, 19.404, 15.643], [-7.209, 20.961, 15.788], [-2.379, 22.949, 15.864], [-2.926, 17.67, 15.768], [0.011, 20.672, 15.793], [-0.912, 15.748, 15.838], [-4.336, 24.7, 15.802], [-5.062, 19.205, 15.76], [-0.581, 18.336, 15.502], [-1.049, 13.339, 16.101], [-4.913, 22.267, 15.725], [-5.718, 16.695, 15.666], [-3.578, 15.108, 15.714], [1.503, 16.727, 15.674], [-7.695, 18.432, 15.616], [-2.721, 20.402, 16.054], [-2.013, 14.687, 17.914], [-5.571, 23.515, 17.875], [-6.202, 18.13, 17.835], [-1.085, 19.854, 17.918], [-4.054, 16.437, 17.887], [1.022, 18.214, 17.79], [-8.221, 19.812, 17.946], [-3.355, 21.86, 17.943], [-4.355, 13.741, 17.869], [0.654, 15.424, 17.843], [-8.669, 17.318, 17.909], [-3.66, 18.987, 17.923], [-1.463, 17.274, 17.881], [-2.231, 11.966, 17.889], [-5.744, 20.808, 17.864], [-6.522, 15.42, 17.834], [-5.03, 15.176, 19.969], [0.026, 16.945, 19.969], [-9.351, 18.713, 19.969], [-4.294, 20.482, 19.969], [-2.87, 13.407, 19.969], [-6.454, 22.251, 19.969], [-7.19, 16.945, 19.969], [-2.134, 18.713, 19.969], [-2.502, 16.06, 19.969], [2.555, 17.829, 19.969], [-6.822, 19.598, 19.969], [-1.766, 21.366, 19.969], [0.394, 19.598, 19.969], [-0.342, 14.292, 19.969], [-3.926, 23.135, 19.969], [-4.662, 17.829, 19.969], [1.957, 19.303, 22.114], [-7.42, 21.072, 22.114], [-2.364, 22.84, 22.114], [-3.099, 17.534, 22.114], [-0.203, 21.072, 22.114], [-0.939, 15.766, 22.114], [-4.524, 24.609, 22.114], [-5.26, 19.303, 22.114], [-0.571, 18.419, 22.114], [-1.307, 13.113, 22.114], [-4.892, 21.956, 22.114], [-5.628, 16.65, 22.114], [-3.467, 14.881, 22.114], [1.589, 16.65, 22.114], [-7.788, 18.419, 22.114], [-2.731, 20.187, 22.114]]}, "run_times": ["search of a film's placings with PET-MAD (136 atoms): 108 s on 16 vCPUs (AMD EPYC).", "r²SCAN+rVV10 relaxation of a slab, 5 runs (64 to 136 atoms): 68 to 462 s each on 16 vCPUs (AMD EPYC, Intel Xeon)."]}